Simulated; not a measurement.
{"formula": "Cr2PaSe6", "space_group": "C2/m", "property": "electric field gradients and quadrupole couplings", "method": {"name": "r²SCAN+rVV10", "program": "dft", "known_error": "In our tests on 74 crystals, none a known magnet or with a U, 83 quadrupole couplings lay typically 10% from the measured ones, but small ones can be far off, and in four salts with nearly degenerate d orbitals Fe's Mössbauer splittings were mostly 1.6 to 3 times too large."}, "notes": ["The gradients are for atoms at rest. Vzz is the tensor's principal value of largest size. A coupling is the size of eQVzz/h, for the isotope's tabulated quadrupole moment Q (Stone, IAEA, INDC(NDS)-0833, 2021). A site's number counts its element's sites in the structure's order.", "Spin–orbit coupling is left out, which can move the gradients at and beside Pa. In our tests it moved some heavy elements' by next to nothing, and Bi's in Bi₂Se₃ by over half.", "The gradients are those of the magnetic state, whose order, uneven filling of the orbitals or slight distortion can give a site a gradient or an asymmetry that the structure's symmetry forbids. Where it makes a site's atoms differ, the largest is given. An NQR line leaves out the hyperfine field of that order, which would split it.", "The remaining notes are on the crystal's structure and ground state.", "Few compounds of Pa have been made, so a missing competing phase is likelier than usual.", "Without a U, r²SCAN+rVV10 can turn an insulating sulfide or selenide with moments into a metal, as r²SCAN did GaV₄S₈ in our tests, though most such metals had no gap in HSE06 either.", "r²SCAN+rVV10 can give a metal moments that are too large, or that the real one lacks, and can choose the wrong order."], "caution": "Some of these results are doubtful; see the notes after them.", "structure": {"cell": {"a": 13.768, "b": 3.9, "c": 8.34, "beta": 103.51}, "sites": [["Cr", "4i", 0.3303, 0, 0.6635], ["Pa", "2a", 0, 0, 0], ["Se", "4i", 0.1531, 0, 0.52], ["Se", "4i", 0.2002, 0, 0.1501], ["Se", "4i", 0.4771, 0, 0.2249]], "relaxed_in": "r²SCAN+rVV10", "starting_structure": "a calculated one from the Alexandria database"}, "values": {"sites": {"Cr": {"Vzz_1e21_V_per_m2": 1.7, "asymmetry": 0.11, "Vzz_axis": "at 85° to its shortest bond (to Se)", "isotope": "53Cr", "quadrupole_coupling_size_MHz": 6.16, "highest_NQR_line_MHz": 3.09}, "Pa": {"Vzz_1e21_V_per_m2": null}, "Se1": {"Vzz_1e21_V_per_m2": 10.9, "asymmetry": 0.2}, "Se2": {"Vzz_1e21_V_per_m2": -15.7, "asymmetry": 0.32}, "Se3": {"Vzz_1e21_V_per_m2": 10.5, "asymmetry": 0.62}}}, "ground_state": {"method": "r²SCAN+rVV10", "program": "dft", "energy_above_hull_meV_per_atom": 87, "magnetic_order": "ferromagnetic", "kind_of_order_is_decided_in_this_method": false}, "notes_on_the_results": {"notes": ["In 10²¹ V/m², Vzz comes out as +11.0 (asymmetry 0.21) at Pa. That isn't given as a value, since the f shell may be partly filled, and this calculation can't be relied on for which of its orbitals are filled.", "By Löwdin's projections, Cr's d orbitals hold 4.76 electrons, and dxy + dx²−y² − (dxz + dyz)/2 − dz² is +0.03, with z along the axis of Vzz. These counts move charge from anions to cations, so they compare only between sites with like neighbours, and to about 0.03 electron. A positive imbalance makes Vzz more positive, but uneven p orbitals, which aren't counted, often outweigh it.", "At Se1, Se2 and Se3, a coarser mesh of k-points may change the gradient by up to a quarter, or by 0.04 × 10²¹ V/m² where it is small.", "The remaining notes are on the crystal's structure and ground state.", "The magnetic order is undecided, since the lowest states are too close to rank with confidence."]}, "run_times": {"this_property": ["r²SCAN+rVV10 single point with electric field gradients, 2 runs (9 atoms, spin-polarised): 2.0 min (972 k-points) and 4.0 min (1,800 k-points) on 16 vCPUs (Intel Xeon).", "r²SCAN+rVV10 single point (9 atoms, 480 k-points, spin-polarised): 2.3 min on 16 vCPUs (Intel Xeon).", "Together these used 2.2 vCPU-hours."]}}